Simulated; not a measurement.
{"case": "P in place of Ge or Si at the interface of Ge on Si(001)", "method": "The results below are calculated by density functional theory, and not measured. Each follows the name of its functional. The learned potential PET-MAD relaxed 161 starting structures. From its lowest and displacements of the best, r²SCAN in our DFT code (PAW, 500 eV, Gaussian smearing of 0.1 eV) relaxed 20 to 0.02 eV/Å on a shifted 3×3 k-mesh, and gave the listed sites' values on 7×7. The cell keeps the clean superlattice's size. HSE06, also in our DFT code, ran on the whole cell at r²SCAN's structures. Its value is its difference from r²SCAN on 3×3, added to r²SCAN's. Taking that on 2×2 instead moves the energies and shifts that are given by up to 0.01 eV. Band edges are the bulk crystal's in the same functional, placed in the cell by the potential at its atoms. For the lower density, only each region's lowest site, and any undistorted rival of a distorted one, were relaxed again by r²SCAN in a wider cell, with spin where they had it and values on 4×4. The meshes leave a change of under about 0.03 eV between the densities unresolved. A site has spin only where a moment is given. Nothing has spin–orbit coupling.", "check_against_measurements": "Eight partition energies, of B, P and As between Si or Ge and SiGe and of Be and Zn at junctions on GaAs and InP, were compared with values worked out from measured concentrations, after scaling to the measured alloy where that differed. r²SCAN had the preferred side right in all eight and missed them by 0.05 eV (root mean square), and HSE06 by 0.07 eV, against 0.12 eV for guessing no preference. Arsenic was tested only against Ge, and the values on Si are means over two ordered alloys, of which that with 25% Ge gave P no preference. No measurement tested the segregation energies to the interface itself, the shifts, the offsets, any interstitial, any other dopant or host, or any other sort of junction.", "numerical_checks": "In 13 cases at such junctions, r²SCAN single points in VASP came within 0.02 eV of our DFT code's for one segregation energy each and any shift, and a finer k-mesh moved those by up to 0.02 eV. A longer search found no lower site for that energy. In eight more, with Li, Na, Cu, Br, Tl, Pb, Sc and Cd, r²SCAN in VASP came within 0.03 eV.", "limits": "This is one ordered interface at 0 K, with one dopant atom in each cell. It has no steps, dislocations, vacancies, clusters or second phases, which can dominate a real sample, and nothing tests whether so much of the dopant would dissolve.", "interface": "Calculated figures here are r²SCAN's, unless another method is named. The cell is a coherent (001) superlattice of 27 Å of Si and 29 Å of Ge, in the diamond structure, at r²SCAN's lattice constant of Si (a = 5.444 Å). The Ge is compressed by 4.1% in the plane. In r²SCAN the clean cell has a gap of only 0.17 eV on a k-mesh through Γ, so a small shift of the bands can move charge between the layers. The atoms and the period were relaxed in r²SCAN from the ideal lattice's sites. No intermixed or stepped interface was tried, and there are no dislocations.", "definitions": "The segregation energy is that of the cell with P on the lowest site found at the interface, less that with it on the lowest found in one side's interior, both in place of Ge or Si. It is negative where the dopant prefers the interface, which reaches from about 3.6 Å under the boundary to 2.9 Å over it. The boundary is the height at which Si, below, meets Ge. The energies in sites count from that lowest site at the interface. Every cell is neutral and has one dopant, so in an interior too the dopants form a sheet. Its carriers can pass to the other side, 1 to 2 nm away, so that reference isn't a bulk crystal's at a set Fermi level. The shift is the rise that the dopant gives to the bands of Ge against those of Si, from the electrostatic potential at each side's deep atoms, followed along its slope to the boundary. Only one of the cell's two interfaces is doped. An offset is the edge of Ge less that of Si. P was also tried as an interstitial, with DFT only where the potential put that near the lowest. Sites that replace different atoms are compared at the chemical potentials that the crystals Si and Ge set.", "dopant_density_in_1e14_per_cm2": 1.69, "segregation_energy_eV": {"from the interior of Si": {"r2SCAN": 0.04, "HSE06": 0.03}, "from the interior of Ge": {"r2SCAN": -0.31, "HSE06": -0.28}}, "band_offset_shift_eV": {"r2SCAN": null, "HSE06": null}, "lowest_site_at_the_interface": {"relaxed_in": "r2SCAN", "place": "the third atomic layer of Si", "sort": "in place of Si", "height_over_the_boundary_A": -3.4, "neighbours": "4 Si at 2.36 Å", "replaces_atom": 69}, "partition_energy_eV": {"inside Ge less inside Si": {"r2SCAN": 0.35, "HSE06": 0.31}}, "band_offsets_eV": {"r2SCAN": {"clean": {"valence": 0.81, "conduction": 0.32}}, "HSE06": {"clean": {"valence": 0.87, "conduction": 0.27}}}, "at_a_lower_density_in_r2SCAN": {"dopant_density_in_1e14_per_cm2": 0.84, "segregation_energy_eV": {"from the interior of Si": 0.04, "from the interior of Ge": -0.25}, "band_offset_shift_eV": null, "neighbours_at_the_interface": "4 Si at 2.35 Å"}, "sites": [{"relaxed_in": "r2SCAN", "place": "the interior of Si", "sort": "in place of Si", "height_over_the_boundary_A": -14.3, "neighbours": "4 Si at 2.36 Å", "replaces_atom": 37, "counts_as_the_interface": false, "energy_eV": {"r2SCAN": -0.04, "HSE06": -0.03}}, {"relaxed_in": "r2SCAN", "place": "the sixth atomic layer of Si", "sort": "in place of Si", "height_over_the_boundary_A": -7.5, "neighbours": "4 Si at 2.36 Å", "replaces_atom": 57, "counts_as_the_interface": false, "energy_eV": {"r2SCAN": -0.03}}, {"relaxed_in": "r2SCAN", "place": "the third atomic layer of Si", "sort": "in place of Si", "height_over_the_boundary_A": -3.4, "neighbours": "4 Si at 2.36 Å", "replaces_atom": 69, "counts_as_the_interface": true, "energy_eV": {"r2SCAN": 0.0, "HSE06": 0.0}, "band_offset_shift_eV": {"r2SCAN": null, "HSE06": null}}, {"relaxed_in": "r2SCAN", "place": "the second atomic layer of Si", "sort": "in place of Si", "height_over_the_boundary_A": -2.1, "neighbours": "4 Si at 2.36 Å", "replaces_atom": 73, "counts_as_the_interface": true, "energy_eV": {"r2SCAN": 0.05, "HSE06": 0.05}, "band_offset_shift_eV": {"r2SCAN": null, "HSE06": null}}, {"relaxed_in": "r2SCAN", "place": "the first atomic layer of Si", "sort": "in place of Si", "height_over_the_boundary_A": -0.7, "neighbours": "2 Si at 2.35 Å and 2 Ge at 2.42 Å", "replaces_atom": 77, "counts_as_the_interface": true, "energy_eV": {"r2SCAN": 0.13}, "band_offset_shift_eV": {"r2SCAN": null}}, {"relaxed_in": "r2SCAN", "place": "the first atomic layer of Ge", "sort": "in place of Ge", "height_over_the_boundary_A": 0.7, "neighbours": "2 Si at 2.34 Å and 2 Ge at 2.41 Å", "replaces_atom": 81, "counts_as_the_interface": true, "energy_eV": {"r2SCAN": 0.16}, "band_offset_shift_eV": {"r2SCAN": null}}, {"relaxed_in": "r2SCAN", "place": "the interior of Ge", "sort": "in place of Ge", "height_over_the_boundary_A": 13.8, "neighbours": "4 Ge at 2.40 Å", "replaces_atom": 117, "counts_as_the_interface": false, "energy_eV": {"r2SCAN": 0.31, "HSE06": 0.28}}], "change_in_an_electrons_potential_energy": {"about": "In r²SCAN, with the dopant on that lowest site: the median over the other atoms in slices of 4 Å, against the deep atoms of Si.", "height_over_the_boundary_A": [-26, -22, -18, -14, -10, -6, -2, 2, 7, 10, 14, 18, 22, 25, 28], "eV": [0.01, 0.03, 0.04, 0.03, -0.03, -0.17, -0.25, -0.19, -0.14, -0.11, -0.09, -0.06, -0.04, -0.02, 0.0]}, "why_null": ["For r²SCAN's shift, HSE06's shift, the lower density's shift and a shift in sites: the doped cell has a partly filled band or bent bands, so that the shift depends on where it's read."], "structures": {"about": "Cartesian positions in Å, both relaxed in r²SCAN. The doped one has the lowest site at the interface, and began from PET-MAD's relaxed structure. Atoms count from 1.", "cell": [[7.6995, 0.0, 0.0], [0.0, 7.6995, 0.0], [0.0, 0.0, 56.3538]], "boundary_z": 27.24, "clean": ["Si -0.001 0.001 0.698", "Si -0.001 3.850 0.698", "Si 3.849 0.000 0.698", "Si 3.849 3.850 0.699", "Si 1.924 0.000 2.054", "Si 1.924 3.850 2.054", "Si 5.774 0.000 2.054", "Si 5.774 3.850 2.054", "Si 1.924 1.925 3.415", "Si 1.924 5.775 3.416", "Si 5.774 1.925 3.415", "Si 5.774 5.775 3.416", "Si -0.001 1.925 4.776", "Si -0.001 5.775 4.776", "Si 3.849 1.925 4.776", "Si 3.849 5.775 4.776", "Si -0.001 0.000 6.136", "Si -0.001 3.850 6.136", "Si 3.849 0.000 6.137", "Si 3.849 3.850 6.136", "Si 1.924 0.000 7.497", "Si 1.924 3.850 7.497", "Si 5.774 0.001 7.497", "Si 5.774 3.850 7.497", "Si 1.924 1.925 8.858", "Si 1.924 5.775 8.857", "Si 5.774 1.926 8.857", "Si 5.774 5.775 8.857", "Si -0.001 1.925 10.218", "Si -0.001 5.775 10.218", "Si 3.849 1.925 10.218", "Si 3.849 5.775 10.218", "Si -0.001 0.000 11.578", "Si -0.001 3.850 11.578", "Si 3.849 0.000 11.578", "Si 3.849 3.850 11.578", "Si 1.924 0.000 12.939", "Si 1.924 3.850 12.939", "Si 5.774 0.000 12.939", "Si 5.774 3.850 12.939", "Si 1.924 1.925 14.299", "Si 1.924 5.775 14.299", "Si 5.774 1.925 14.299", "Si 5.774 5.775 14.299", "Si -0.001 1.925 15.660", "Si -0.001 5.774 15.660", "Si 3.849 1.925 15.660", "Si 3.849 5.775 15.660", "Si -0.001 0.000 17.020", "Si -0.001 3.850 17.020", "Si 3.849 0.000 17.020", "Si 3.849 3.850 17.020", "Si 1.924 0.000 18.381", "Si 1.924 3.850 18.381", "Si 5.774 0.000 18.381", "Si 5.774 3.850 18.381", "Si 1.925 1.925 19.741", "Si 1.924 5.775 19.741", "Si 5.774 1.925 19.741", "Si 5.774 5.775 19.741", "Si 0.000 1.924 21.102", "Si -0.001 5.774 21.102", "Si 3.850 1.924 21.102", "Si 3.849 5.774 21.101", "Si -0.001 -0.001 22.462", "Si -0.001 3.849 22.462", "Si 3.849 -0.001 22.462", "Si 3.849 3.849 22.462", "Si 1.924 -0.001 23.822", "Si 1.924 3.849 23.823", "Si 5.773 0.000 23.822", "Si 5.774 3.849 23.823", "Si 1.924 1.924 25.184", "Si 1.925 5.774 25.184", "Si 5.774 1.924 25.184", "Si 5.774 5.774 25.184", "Si -0.001 1.924 26.540", "Si 0.000 5.774 26.540", "Si 3.849 1.924 26.540", "Si 3.849 5.774 26.540", "Ge -0.002 -0.001 27.943", "Ge -0.001 3.849 27.943", "Ge 3.848 -0.001 27.943", "Ge 3.849 3.849 27.943", "Ge 1.923 0.000 29.405", "Ge 1.924 3.849 29.405", "Ge 5.773 -0.001 29.405", "Ge 5.774 3.850 29.404", "Ge 1.925 1.925 30.861", "Ge 1.925 5.774 30.861", "Ge 5.775 1.925 30.861", "Ge 5.775 5.774 30.861", "Ge 0.000 1.925 32.319", "Ge 0.000 5.775 32.319", "Ge 3.850 1.925 32.318", "Ge 3.850 5.774 32.319", "Ge -0.001 0.000 33.777", "Ge -0.001 3.850 33.777", "Ge 3.849 0.000 33.776", "Ge 3.848 3.849 33.777", "Ge 1.924 0.001 35.235", "Ge 1.924 3.850 35.235", "Ge 5.774 0.000 35.235", "Ge 5.774 3.850 35.235", "Ge 1.925 1.925 36.694", "Ge 1.924 5.775 36.692", "Ge 5.775 1.925 36.693", "Ge 5.774 5.775 36.693", "Ge 0.000 1.924 38.151", "Ge -0.001 5.775 38.151", "Ge 3.850 1.926 38.151", "Ge 3.849 5.775 38.151", "Ge 0.000 0.000 39.610", "Ge -0.001 3.850 39.609", "Ge 3.849 0.001 39.609", "Ge 3.849 3.851 39.609", "Ge 1.925 0.001 41.067", "Ge 1.924 3.851 41.067", "Ge 5.774 0.000 41.067", "Ge 5.774 3.850 41.067", "Ge 1.924 1.926 42.525", "Ge 1.924 5.775 42.525", "Ge 5.774 1.925 42.525", "Ge 5.774 5.774 42.526", "Ge -0.001 1.926 43.983", "Ge -0.001 5.775 43.983", "Ge 3.849 1.925 43.983", "Ge 3.849 5.775 43.983", "Ge 0.000 0.001 45.441", "Ge 0.000 3.850 45.441", "Ge 3.850 0.000 45.441", "Ge 3.850 3.850 45.442", "Ge 1.925 0.000 46.899", "Ge 1.925 3.849 46.899", "Ge 5.775 0.001 46.899", "Ge 5.775 3.851 46.900", "Ge 1.924 1.925 48.357", "Ge 1.924 5.774 48.357", "Ge 5.773 1.926 48.357", "Ge 5.774 5.776 48.357", "Ge -0.001 1.925 49.815", "Ge 0.000 5.775 49.816", "Ge 3.849 1.925 49.816", "Ge 3.849 5.775 49.815", "Ge 0.000 0.001 51.274", "Ge 0.000 3.850 51.273", "Ge 3.850 0.000 51.273", "Ge 3.850 3.851 51.273", "Ge 1.925 0.001 52.732", "Ge 1.925 3.850 52.731", "Ge 5.775 0.000 52.731", "Ge 5.775 3.850 52.731", "Ge 1.924 1.926 54.187", "Ge 1.924 5.775 54.187", "Ge 5.774 1.925 54.187", "Ge 5.774 5.775 54.187", "Ge -0.001 1.925 55.649", "Ge -0.001 5.775 55.649", "Ge 3.849 1.925 55.649", "Ge 3.849 5.775 55.649"], "doped": ["Si 0.006 0.009 0.690", "Si 0.006 3.859 0.690", "Si 3.856 0.009 0.690", "Si 3.856 3.859 0.690", "Si 1.931 0.009 2.045", "Si 1.931 3.859 2.045", "Si 5.781 0.009 2.045", "Si 5.781 3.859 2.045", "Si 1.931 1.934 3.406", "Si 1.931 5.784 3.406", "Si 5.780 1.934 3.406", "Si 5.780 5.784 3.406", "Si 0.006 1.934 4.766", "Si 0.006 5.783 4.766", "Si 3.856 1.934 4.766", "Si 3.856 5.783 4.766", "Si 0.006 0.009 6.126", "Si 0.006 3.859 6.126", "Si 3.856 0.009 6.126", "Si 3.856 3.859 6.126", "Si 1.931 0.009 7.485", "Si 1.931 3.859 7.486", "Si 5.780 0.009 7.486", "Si 5.780 3.859 7.486", "Si 1.930 1.934 8.845", "Si 1.930 5.784 8.845", "Si 5.780 1.934 8.846", "Si 5.780 5.784 8.846", "Si 0.006 1.934 10.205", "Si 0.006 5.784 10.205", "Si 3.855 1.934 10.205", "Si 3.855 5.784 10.205", "Si 0.007 0.009 11.566", "Si 0.006 3.859 11.564", "Si 3.854 0.009 11.566", "Si 3.855 3.859 11.564", "Si 1.930 0.009 12.928", "Si 1.930 3.859 12.925", "Si 5.780 0.009 12.924", "Si 5.780 3.859 12.923", "Si 1.931 1.936 14.287", "Si 1.931 5.782 14.287", "Si 5.780 1.934 14.283", "Si 5.780 5.784 14.283", "Si 0.003 1.936 15.645", "Si 0.003 5.782 15.645", "Si 3.858 1.937 15.645", "Si 3.858 5.783 15.645", "Si 0.004 0.010 17.000", "Si -0.001 3.860 17.007", "Si 3.857 0.010 17.000", "Si 3.862 3.859 17.007", "Si 1.931 0.010 18.355", "Si 1.931 3.860 18.355", "Si 5.781 0.010 18.362", "Si 5.781 3.860 18.383", "Si 1.931 1.935 19.712", "Si 1.931 5.784 19.712", "Si 5.781 1.918 19.739", "Si 5.780 5.801 19.739", "Si 0.021 1.939 21.084", "Si 0.020 5.781 21.084", "Si 3.842 1.939 21.084", "Si 3.841 5.781 21.084", "Si -0.001 0.011 22.434", "Si 0.001 3.860 22.437", "Si 3.862 0.011 22.433", "Si 3.859 3.860 22.437", "P 1.931 0.011 23.796", "Si 1.930 3.860 23.778", "Si 5.780 0.011 23.823", "Si 5.780 3.860 23.800", "Si 1.931 1.938 25.163", "Si 1.931 5.783 25.162", "Si 5.781 1.940 25.164", "Si 5.781 5.781 25.164", "Si 0.004 1.918 26.509", "Si 0.005 5.802 26.509", "Si 3.858 1.919 26.509", "Si 3.858 5.802 26.509", "Ge 0.004 0.011 27.931", "Ge 0.027 3.860 27.896", "Ge 3.856 0.010 27.930", "Ge 3.834 3.861 27.896", "Ge 1.931 0.010 29.389", "Ge 1.931 3.860 29.384", "Ge 5.779 0.010 29.393", "Ge 5.781 3.860 29.352", "Ge 1.932 1.936 30.841", "Ge 1.931 5.784 30.840", "Ge 5.781 1.945 30.831", "Ge 5.781 5.774 30.832", "Ge 0.004 1.938 32.293", "Ge 0.004 5.782 32.294", "Ge 3.859 1.939 32.294", "Ge 3.859 5.782 32.294", "Ge 0.003 0.011 33.751", "Ge 0.006 3.860 33.756", "Ge 3.859 0.010 33.751", "Ge 3.856 3.860 33.757", "Ge 1.931 0.010 35.208", "Ge 1.930 3.859 35.215", "Ge 5.781 0.010 35.214", "Ge 5.781 3.860 35.215", "Ge 1.931 1.933 36.671", "Ge 1.931 5.786 36.671", "Ge 5.781 1.935 36.673", "Ge 5.781 5.785 36.673", "Ge 0.007 1.934 38.131", "Ge 0.007 5.785 38.131", "Ge 3.856 1.934 38.131", "Ge 3.856 5.785 38.131", "Ge 0.006 0.010 39.591", "Ge 0.007 3.859 39.590", "Ge 3.856 0.009 39.591", "Ge 3.856 3.859 39.590", "Ge 1.931 0.009 41.050", "Ge 1.931 3.859 41.050", "Ge 5.781 0.010 41.050", "Ge 5.781 3.859 41.049", "Ge 1.931 1.934 42.509", "Ge 1.931 5.784 42.509", "Ge 5.781 1.935 42.509", "Ge 5.781 5.784 42.509", "Ge 0.006 1.934 43.968", "Ge 0.006 5.784 43.968", "Ge 3.856 1.934 43.968", "Ge 3.856 5.784 43.968", "Ge 0.006 0.009 45.427", "Ge 0.006 3.859 45.427", "Ge 3.857 0.009 45.427", "Ge 3.856 3.859 45.427", "Ge 1.931 0.009 46.886", "Ge 1.931 3.859 46.886", "Ge 5.781 0.009 46.887", "Ge 5.781 3.859 46.886", "Ge 1.931 1.934 48.345", "Ge 1.931 5.784 48.345", "Ge 5.781 1.934 48.346", "Ge 5.781 5.784 48.345", "Ge 0.006 1.934 49.804", "Ge 0.006 5.784 49.804", "Ge 3.856 1.934 49.805", "Ge 3.856 5.784 49.805", "Ge 0.006 0.009 51.263", "Ge 0.006 3.859 51.263", "Ge 3.856 0.009 51.263", "Ge 3.856 3.859 51.263", "Ge 1.931 0.009 52.722", "Ge 1.931 3.859 52.722", "Ge 5.781 0.009 52.722", "Ge 5.781 3.859 52.722", "Ge 1.931 1.934 54.178", "Ge 1.931 5.784 54.178", "Ge 5.781 1.934 54.178", "Ge 5.781 5.784 54.178", "Ge 0.006 1.934 55.641", "Ge 0.006 5.784 55.641", "Ge 3.856 1.934 55.640", "Ge 3.856 5.784 55.641"]}, "run_times": ["r²SCAN relaxation in our DFT code, 21 runs (160 atoms): 106 to 519 s each on 16 vCPUs (AMD EPYC).", "search of the dopant's sites with the learned potential PET-MAD (160 atoms): 334 s on 16 vCPUs (Intel Xeon).", "r²SCAN single point in our DFT code, 19 runs (2 to 160 atoms): 4 to 471 s each on 16 vCPUs (AMD EPYC).", "r²SCAN single point in our DFT code, 12 runs (160 to 320 atoms): 173 to 446 s each on 32 vCPUs (AMD EPYC).", "HSE06 single point in our DFT code, 10 runs (160 atoms): 99 to 323 s each on 32 vCPUs (AMD EPYC).", "HSE06 single point in our DFT code, 2 runs (2 atoms): 7 to 8 s each on 16 vCPUs (AMD EPYC).", "r²SCAN relaxation in our DFT code, 4 runs (320 atoms): 99 to 268 s each on 32 vCPUs (AMD EPYC).", "r²SCAN band edges of a bulk crystal in our DFT code, 4 runs (2 atoms): 4 to 6 s each on 16 vCPUs (AMD EPYC).", "HSE06 band edges of a bulk crystal in our DFT code, 2 runs (2 atoms): 6 to 8 s each on 16 vCPUs (AMD EPYC)."]}